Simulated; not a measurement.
{"material": "amorphous Y₀.₇Hf₀.₃O₁.₄₁N₀.₁₆ on 4H-SiC", "family": "amorphous insulators on GaN and silicon carbide", "design": {"channel": "4H-SiC", "host": "Y", "guest": "Hf", "share": 0.3, "nitrogen": 0.1}, "what": "one periodic stack of partly crystallised Y₀.₇Hf₀.₃O₁.₄₁N₀.₁₆ and 4H-SiC(0001), with two interfaces", "formula": "Hf11Y25C120H24N7O61Si120", "method": "Quenched from the melt with the learned potential PET-MAD, and partly relaxed in r²SCAN with the channel's inner planes held. The barriers use this stack's line-up, HSE06 edges for the channel, and dielectric-dependent PBE0 edges for the vibrating glass. The channel is two mirrored halves, whose backs are capped with hydrogen and face each other across a gap.", "check_against_measurements": {"summary": "Barriers for holes were compared with 18 photoemission values from three groups, mostly of simple oxides on GaN. A change of insulator within one group's values was 0.63 eV off, against 1.03 eV for predicting no change, but among the metal oxides alone it was hardly better than predicting no change. Barriers for electrons failed the same check (1.6 eV off, no better than no change), and oxynitrides, the interface's own dipole and the other properties are unchecked.", "properties": {"barrier for holes": {"bar": "missed, with an error in a change of 0.63 eV, where 0.5 was allowed and predicting no change gives 1.03", "least_change_taken_as_resolved": "0.65 eV"}}, "failed": {"barrier for electrons": "an error in a change of 1.63 eV, against a bar of 0.50 and 1.60 for predicting no change"}}, "known_limit": "Against 12 measured cases on GaN and SiC, ten of this method's conduction edges were within about 0.8 eV, as often high as low. MgO's was about 3 eV too low, and that of an oxide of Al and Ti 1.5 eV too high. So a change in the barrier for electrons between insulators was no better than predicting none.", "caveats": ["By our own rule, a cell is partly crystallised if its cations' strongest Bragg peak is over half a perfect crystal's. Glassy ones have 0.15 to 0.4 of it, and some lie between.", "The hybrid's gaps of these glasses can miss those of real films by about 2 eV either way. Silica's is 9.9 eV against a measured 8.9 (Afanas'ev and Stesmans, 2000), and MgO's barriers on GaN are 2.3 eV for holes and 0.1 for electrons, against a measured 1.2 and 2.8 (Supardan and colleagues, 2019)."], "quench_ps": 13.8, "partly_crystallised": true, "strongest_bragg_peak_of_the_cations": 0.7, "barriers_ev": {"electrons": 0.282, "holes": 1.607}, "r2scan_gap_at_one_k_point_ev": 1.584, "largest_force_left_ev_angstrom": 0.095, "structure_from_learned_potential": {"lattice_angstrom": [[9.228, 5.328, 0.0], [-9.228, 5.328, 0.0], [0.0, 0.0, 44.882]], "sites_fractional": [["Si", 0.9964, 0.4975, 0.6103], ["Si", 0.1658, 0.8281, 0.6096], ["Si", 0.9959, 0.993, 0.611], ["Si", 0.1673, 0.3293, 0.6136], ["Si", 0.3281, 0.6647, 0.6099], ["Si", 0.3302, 0.1609, 0.6115], ["Si", 0.4992, 0.4999, 0.6076], ["Si", 0.6557, 0.8281, 0.6139], ["Si", 0.5003, 0.0012, 0.6117], ["Si", 0.669, 0.3337, 0.6124], ["Si", 0.8308, 0.6644, 0.6095], ["Si", 0.834, 0.1617, 0.6104], ["C", 0.1625, 0.6615, 0.5953], ["C", 0.3335, 0.9987, 0.5966], ["C", 0.1644, 0.1627, 0.5975], ["C", 0.3306, 0.4973, 0.5971], ["C", 0.4953, 0.8327, 0.5968], ["C", 0.4992, 0.33, 0.5979], ["C", 0.6645, 0.6667, 0.5964], ["C", 0.8288, 0.9929, 0.5972], ["C", 0.6678, 0.167, 0.5974], ["C", 0.8305, 0.4975, 0.5962], ["C", 0.9988, 0.8304, 0.5962], ["C", 0.0011, 0.3311, 0.5974], ["Si", 0.1659, 0.6658, 0.5541], ["Si", 0.3335, 0.9998, 0.5547], ["Si", 0.1658, 0.1659, 0.5552], ["Si", 0.3326, 0.4993, 0.5545], ["Si", 0.4995, 0.8338, 0.555], ["Si", 0.5001, 0.3327, 0.5547], ["Si", 0.6663, 0.6673, 0.5544], ["Si", 0.8322, 0.9983, 0.5551], ["Si", 0.6669, 0.1668, 0.555], ["Si", 0.8327, 0.4992, 0.5545], ["Si", 0.9999, 0.8332, 0.5544], ["Si", 0.0006, 0.3328, 0.5551], ["C", 0.1667, 0.5, 0.5406], ["C", 0.3333, 0.8333, 0.5406], ["C", 0.1667, 1.0, 0.5406], ["C", 0.3333, 0.3333, 0.5406], ["C", 0.5, 0.6667, 0.5406], ["C", 0.5, 0.1667, 0.5406], ["C", 0.6667, 0.5, 0.5406], ["C", 0.8333, 0.8333, 0.5406], ["C", 0.6667, 1.0, 0.5406], ["C", 0.8333, 0.3333, 0.5406], ["C", 0.0, 0.6667, 0.5406], ["C", 0.0, 0.1667, 0.5406], ["Si", 0.1667, 0.5, 0.4984], ["Si", 0.3333, 0.8333, 0.4984], ["Si", 0.1667, 1.0, 0.4984], ["Si", 0.3333, 0.3333, 0.4984], ["Si", 0.5, 0.6667, 0.4984], ["Si", 0.5, 0.1667, 0.4984], ["Si", 0.6667, 0.5, 0.4984], ["Si", 0.8333, 0.8333, 0.4984], ["Si", 0.6667, 1.0, 0.4984], ["Si", 0.8333, 0.3333, 0.4984], ["Si", 0.0, 0.6667, 0.4984], ["Si", 0.0, 0.1667, 0.4984], ["C", 0.1667, 0.6667, 0.4843], ["C", 0.3333, 0.0, 0.4843], ["C", 0.1667, 0.1667, 0.4843], ["C", 0.3333, 0.5, 0.4843], ["C", 0.5, 0.8333, 0.4843], ["C", 0.5, 0.3333, 0.4843], ["C", 0.6667, 0.6667, 0.4843], ["C", 0.8333, 0.0, 0.4843], ["C", 0.6667, 0.1667, 0.4843], ["C", 0.8333, 0.5, 0.4843], ["C", 0.0, 0.8333, 0.4843], ["C", 0.0, 0.3333, 0.4843], ["Si", 0.1667, 0.6667, 0.4423], ["Si", 0.3333, 0.0, 0.4423], ["Si", 0.1667, 0.1667, 0.4423], ["Si", 0.3333, 0.5, 0.4423], ["Si", 0.5, 0.8333, 0.4423], ["Si", 0.5, 0.3333, 0.4423], ["Si", 0.6667, 0.6667, 0.4423], ["Si", 0.8333, 0.0, 0.4423], ["Si", 0.6667, 0.1667, 0.4423], ["Si", 0.8333, 0.5, 0.4423], ["Si", 0.0, 0.8333, 0.4423], ["Si", 0.0, 0.3333, 0.4423], ["C", 1.0, 0.5, 0.4284], ["C", 0.1667, 0.8333, 0.4284], ["C", 0.0, 0.0, 0.4284], ["C", 0.1667, 0.3333, 0.4284], ["C", 0.3333, 0.6667, 0.4284], ["C", 0.3333, 0.1667, 0.4284], ["C", 0.5, 0.5, 0.4284], ["C", 0.6667, 0.8333, 0.4284], ["C", 0.5, 1.0, 0.4284], ["C", 0.6667, 0.3333, 0.4284], ["C", 0.8333, 0.6667, 0.4284], ["C", 0.8333, 0.1667, 0.4284], ["Si", 1.0, 0.5, 0.3862], ["Si", 0.1667, 0.8333, 0.3862], ["Si", 0.0, 0.0, 0.3862], ["Si", 0.1667, 0.3333, 0.3862], ["Si", 0.3333, 0.6667, 0.3862], ["Si", 0.3333, 0.1667, 0.3862], ["Si", 0.5, 0.5, 0.3862], ["Si", 0.6667, 0.8333, 0.3862], ["Si", 0.5, 1.0, 0.3862], ["Si", 0.6667, 0.3333, 0.3862], ["Si", 0.8333, 0.6667, 0.3862], ["Si", 0.8333, 0.1667, 0.3862], ["C", 0.1667, 0.6667, 0.3721], ["C", 0.3333, 0.0, 0.3721], ["C", 0.1667, 0.1667, 0.3721], ["C", 0.3333, 0.5, 0.3721], ["C", 0.5, 0.8333, 0.3721], ["C", 0.5, 0.3333, 0.3721], ["C", 0.6667, 0.6667, 0.3721], ["C", 0.8333, 0.0, 0.3721], ["C", 0.6667, 0.1667, 0.3721], ["C", 0.8333, 0.5, 0.3721], ["C", 0.0, 0.8333, 0.3721], ["C", 0.0, 0.3333, 0.3721], ["H", 0.1667, 0.6667, 0.3483], ["H", 0.3333, 0.0, 0.3483], ["H", 0.1667, 0.1667, 0.3483], ["H", 0.3333, 0.5, 0.3483], ["H", 0.5, 0.8333, 0.3483], ["H", 0.5, 0.3333, 0.3483], ["H", 0.6667, 0.6667, 0.3483], ["H", 0.8333, 0.0, 0.3483], ["H", 0.6667, 0.1667, 0.3483], ["H", 0.8333, 0.5, 0.3483], ["H", 0.0, 0.8333, 0.3483], ["H", 0.0, 0.3333, 0.3483], ["Si", 0.0016, 0.5054, 0.9987], ["Si", 0.1711, 0.8347, 0.0014], ["Si", 0.9984, 0.0062, 0.0001], ["Si", 0.1681, 0.3362, 0.9993], ["Si", 0.3363, 0.6682, 0.9986], ["Si", 0.3354, 0.17, 0.0004], ["Si", 0.5012, 0.5029, 0.9995], ["Si", 0.6697, 0.8395, 0.9997], ["Si", 0.5008, 0.0033, 0.0009], ["Si", 0.6713, 0.3422, 0.9985], ["Si", 0.8345, 0.6759, 0.0006], ["Si", 0.8292, 0.1698, 0.9991], ["C", 0.1687, 0.6671, 0.0139], ["C", 0.3346, 0.0038, 0.0146], ["C", 0.1683, 0.1707, 0.0136], ["C", 0.3341, 0.5013, 0.0134], ["C", 0.5005, 0.8357, 0.0137], ["C", 0.5025, 0.3371, 0.0133], ["C", 0.6651, 0.6695, 0.0141], ["C", 0.8337, 0.0056, 0.0143], ["C", 0.6661, 0.1725, 0.0137], ["C", 0.8364, 0.5064, 0.0132], ["C", 0.0043, 0.8403, 0.0138], ["C", 0.0005, 0.3366, 0.0124], ["Si", 0.1669, 0.6662, 0.056], ["Si", 0.3336, 0.0007, 0.0565], ["Si", 0.1669, 0.1675, 0.056], ["Si", 0.3335, 0.5003, 0.0558], ["Si", 0.5, 0.8334, 0.0558], ["Si", 0.5008, 0.3341, 0.0558], ["Si", 0.6659, 0.6669, 0.056], ["Si", 0.8332, 0.001, 0.0561], ["Si", 0.6667, 0.1678, 0.0559], ["Si", 0.8339, 0.5008, 0.0557], ["Si", 0.0007, 0.8346, 0.0561], ["Si", 0.0002, 0.334, 0.0554], ["C", 0.1667, 0.5, 0.07], ["C", 0.3333, 0.8333, 0.07], ["C", 0.1667, 1.0, 0.07], ["C", 0.3333, 0.3333, 0.07], ["C", 0.5, 0.6667, 0.07], ["C", 0.5, 0.1667, 0.07], ["C", 0.6667, 0.5, 0.07], ["C", 0.8333, 0.8333, 0.07], ["C", 0.6667, 1.0, 0.07], ["C", 0.8333, 0.3333, 0.07], ["C", 0.0, 0.6667, 0.07], ["C", 0.0, 0.1667, 0.07], ["Si", 0.1667, 0.5, 0.1122], ["Si", 0.3333, 0.8333, 0.1122], ["Si", 0.1667, 1.0, 0.1122], ["Si", 0.3333, 0.3333, 0.1122], ["Si", 0.5, 0.6667, 0.1122], ["Si", 0.5, 0.1667, 0.1122], ["Si", 0.6667, 0.5, 0.1122], ["Si", 0.8333, 0.8333, 0.1122], ["Si", 0.6667, 1.0, 0.1122], ["Si", 0.8333, 0.3333, 0.1122], ["Si", 0.0, 0.6667, 0.1122], ["Si", 0.0, 0.1667, 0.1122], ["C", 0.1667, 0.6667, 0.1263], ["C", 0.3333, 0.0, 0.1263], ["C", 0.1667, 0.1667, 0.1263], ["C", 0.3333, 0.5, 0.1263], ["C", 0.5, 0.8333, 0.1263], ["C", 0.5, 0.3333, 0.1263], ["C", 0.6667, 0.6667, 0.1263], ["C", 0.8333, 0.0, 0.1263], ["C", 0.6667, 0.1667, 0.1263], ["C", 0.8333, 0.5, 0.1263], ["C", 0.0, 0.8333, 0.1263], ["C", 0.0, 0.3333, 0.1263], ["Si", 0.1667, 0.6667, 0.1683], ["Si", 0.3333, 0.0, 0.1683], ["Si", 0.1667, 0.1667, 0.1683], ["Si", 0.3333, 0.5, 0.1683], ["Si", 0.5, 0.8333, 0.1683], ["Si", 0.5, 0.3333, 0.1683], ["Si", 0.6667, 0.6667, 0.1683], ["Si", 0.8333, 0.0, 0.1683], ["Si", 0.6667, 0.1667, 0.1683], ["Si", 0.8333, 0.5, 0.1683], ["Si", 0.0, 0.8333, 0.1683], ["Si", 0.0, 0.3333, 0.1683], ["C", 1.0, 0.5, 0.1822], ["C", 0.1667, 0.8333, 0.1822], ["C", 0.0, 0.0, 0.1822], ["C", 0.1667, 0.3333, 0.1822], ["C", 0.3333, 0.6667, 0.1822], ["C", 0.3333, 0.1667, 0.1822], ["C", 0.5, 0.5, 0.1822], ["C", 0.6667, 0.8333, 0.1822], ["C", 0.5, 1.0, 0.1822], ["C", 0.6667, 0.3333, 0.1822], ["C", 0.8333, 0.6667, 0.1822], ["C", 0.8333, 0.1667, 0.1822], ["Si", 1.0, 0.5, 0.2244], ["Si", 0.1667, 0.8333, 0.2244], ["Si", 0.0, 0.0, 0.2244], ["Si", 0.1667, 0.3333, 0.2244], ["Si", 0.3333, 0.6667, 0.2244], ["Si", 0.3333, 0.1667, 0.2244], ["Si", 0.5, 0.5, 0.2244], ["Si", 0.6667, 0.8333, 0.2244], ["Si", 0.5, 1.0, 0.2244], ["Si", 0.6667, 0.3333, 0.2244], ["Si", 0.8333, 0.6667, 0.2244], ["Si", 0.8333, 0.1667, 0.2244], ["C", 0.1667, 0.6667, 0.2384], ["C", 0.3333, 0.0, 0.2384], ["C", 0.1667, 0.1667, 0.2384], ["C", 0.3333, 0.5, 0.2384], ["C", 0.5, 0.8333, 0.2384], ["C", 0.5, 0.3333, 0.2384], ["C", 0.6667, 0.6667, 0.2384], ["C", 0.8333, 0.0, 0.2384], ["C", 0.6667, 0.1667, 0.2384], ["C", 0.8333, 0.5, 0.2384], ["C", 0.0, 0.8333, 0.2384], ["C", 0.0, 0.3333, 0.2384], ["H", 0.1667, 0.6667, 0.2623], ["H", 0.3333, 0.0, 0.2623], ["H", 0.1667, 0.1667, 0.2623], ["H", 0.3333, 0.5, 0.2623], ["H", 0.5, 0.8333, 0.2623], ["H", 0.5, 0.3333, 0.2623], ["H", 0.6667, 0.6667, 0.2623], ["H", 0.8333, 0.0, 0.2623], ["H", 0.6667, 0.1667, 0.2623], ["H", 0.8333, 0.5, 0.2623], ["H", 0.0, 0.8333, 0.2623], ["H", 0.0, 0.3333, 0.2623], ["Y", 0.4517, 0.8235, 0.6777], ["O", 0.5105, 0.0133, 0.6484], ["Y", 0.6156, 0.428, 0.7402], ["O", 0.7041, 0.6439, 0.8994], ["O", 0.8253, 0.7043, 0.8414], ["Hf", 0.1322, 0.5458, 0.8061], ["Hf", 0.3797, 0.3651, 0.8039], ["N", 0.3347, 0.6621, 0.9603], ["O", 0.203, 0.9646, 0.7608], ["O", 0.9728, 0.7731, 0.6996], ["Y", 0.3919, 0.3372, 0.6783], ["Y", 0.1944, 0.9594, 0.811], ["O", 0.8771, 0.5013, 0.8861], ["O", 0.8147, 0.1712, 0.963], ["Hf", 0.1569, 0.497, 0.9343], ["Hf", 0.9974, 0.1458, 0.6766], ["O", 0.8513, 0.9769, 0.7037], ["O", 0.4905, 0.3096, 0.906], ["N", 0.6949, 0.1076, 0.7757], ["O", 0.6272, 0.5319, 0.6972], ["N", 0.1954, 0.6093, 0.7625], ["Y", 0.6518, 0.4918, 0.8603], ["Hf", 0.3484, 0.3275, 0.9332], ["Y", 0.1477, 0.4975, 0.6773], ["O", 0.3527, 0.4016, 0.7576], ["O", 0.739, 0.3416, 0.7174], ["Hf", 0.8737, 0.1423, 0.7976], ["O", 0.0066, 0.3335, 0.908], ["O", 0.4865, 0.2488, 0.7768], ["O", 0.0064, 0.5115, 0.9612], ["Y", 0.6057, 0.1999, 0.8099], ["O", 0.4335, 0.2231, 0.7148], ["Y", 0.3121, 0.1353, 0.874], ["Hf", 0.8973, 0.8347, 0.8772], ["O", 0.381, 0.3661, 0.852], ["O", 0.5919, 0.4981, 0.8106], ["O", 0.6802, 0.3569, 0.9617], ["O", 0.2882, 0.8808, 0.7093], ["N", 0.6301, 0.8138, 0.651], ["Y", 0.1745, 0.9559, 0.6792], ["O", 0.9864, 0.1888, 0.756], ["O", 0.1785, 0.1631, 0.9109], ["O", 0.9499, 0.3697, 0.7946], ["Y", 0.0822, 0.7369, 0.7388], ["O", 0.3327, 0.1581, 0.648], ["O", 0.6786, 0.8467, 0.9639], ["O", 0.1717, 0.8238, 0.6451], ["Y", 0.5793, 0.1759, 0.9305], ["O", 0.9499, 0.2817, 0.6978], ["Y", 0.442, 0.0567, 0.7394], ["O", 0.3562, 0.6023, 0.7055], ["O", 0.8252, 0.6622, 0.6454], ["N", 0.1042, 0.4838, 0.8536], ["Y", 0.0869, 0.6866, 0.8698], ["Y", 0.6298, 0.9522, 0.8715], ["O", 0.7974, 0.1369, 0.8399], ["Hf", 0.881, 0.3269, 0.8693], ["O", 0.8401, 0.1544, 0.6468], ["Y", 0.7297, 0.9578, 0.7438], ["O", 0.3325, 0.4868, 0.9086], ["O", 0.0272, 0.5509, 0.7104], ["O", 0.4011, 0.0697, 0.8348], ["O", 0.3455, 0.0032, 0.9105], ["O", 0.7218, 0.3451, 0.8448], ["O", 0.5249, 0.8657, 0.9134], ["Y", 0.7676, 0.7707, 0.68], ["Y", 0.8522, 0.5344, 0.681], ["O", 0.1995, 0.1705, 0.8009], ["O", 0.3095, 0.6556, 0.6459], ["O", 0.3352, 0.1731, 0.9632], ["O", 0.467, 0.7178, 0.859], ["Y", 0.9188, 0.1219, 0.9291], ["N", 0.0036, 0.7842, 0.9063], ["O", 0.8184, 0.9585, 0.892], ["O", 0.7185, 0.1668, 0.8964], ["O", 0.8355, 0.695, 0.9652], ["O", 0.9933, 0.9847, 0.6482], ["O", 0.4921, 0.0024, 0.9643], ["O", 0.6767, 0.3385, 0.6493], ["Y", 0.7567, 0.7074, 0.7934], ["O", 0.5881, 0.9999, 0.7122], ["O", 0.5815, 0.7262, 0.7585], ["O", 0.1284, 0.726, 0.8195], ["Hf", 0.351, 0.8337, 0.9353], ["O", 0.2071, 0.6689, 0.9077], ["Y", 0.8461, 0.5745, 0.9302], ["Y", 0.1329, 0.9627, 0.9367], ["Hf", 0.369, 0.5958, 0.749], ["O", 0.1665, 0.1588, 0.7004], ["O", 0.3053, 0.5056, 0.8119], ["Y", 0.1761, 0.1616, 0.7502], ["O", 0.0997, 0.9553, 0.8554], ["O", 0.4927, 0.4949, 0.962], ["O", 0.1897, 0.8354, 0.9649], ["O", 0.1734, 0.3382, 0.9613], ["O", 0.844, 0.9417, 0.7888], ["O", 0.835, 0.6157, 0.7601], ["O", 0.9875, 0.4994, 0.6467], ["Hf", 0.3119, 0.519, 0.8616], ["Y", 0.5669, 0.6937, 0.9307], ["N", 0.1732, 0.3246, 0.6519], ["Y", 0.9345, 0.3651, 0.7423], ["Y", 0.6984, 0.1803, 0.679], ["O", 0.9985, 0.0205, 0.9636]]}, "structure_after_r2scan": {"lattice_angstrom": [[9.228, 5.328, 0.0], [-9.228, 5.328, 0.0], [0.0, 0.0, 44.882]], "sites_fractional": [["Si", 0.9966, 0.4965, 0.6103], ["Si", 0.1652, 0.8273, 0.6097], ["Si", 0.9955, 0.9918, 0.6112], ["Si", 0.1657, 0.3264, 0.6139], ["Si", 0.3276, 0.6646, 0.61], ["Si", 0.3277, 0.1585, 0.6114], ["Si", 0.4999, 0.5004, 0.603], ["Si", 0.6556, 0.8273, 0.6141], ["Si", 0.499, 0.9995, 0.612], ["Si", 0.6698, 0.3325, 0.6126], ["Si", 0.832, 0.6634, 0.6096], ["Si", 0.8335, 0.161, 0.6111], ["C", 0.1624, 0.661, 0.5954], ["C", 0.3331, 0.9978, 0.5967], ["C", 0.1635, 0.1613, 0.5975], ["C", 0.3303, 0.4964, 0.5973], ["C", 0.4953, 0.8315, 0.5971], ["C", 0.4987, 0.33, 0.5986], ["C", 0.6661, 0.667, 0.5963], ["C", 0.8286, 0.9927, 0.5977], ["C", 0.667, 0.1655, 0.5978], ["C", 0.8305, 0.4965, 0.5963], ["C", 0.9985, 0.8296, 0.5962], ["C", 0.0004, 0.3299, 0.5977], ["Si", 0.1659, 0.666, 0.5542], ["Si", 0.3331, 0.9992, 0.5548], ["Si", 0.1651, 0.1651, 0.5552], ["Si", 0.3319, 0.4993, 0.5541], ["Si", 0.4994, 0.8339, 0.5551], ["Si", 0.5, 0.3323, 0.5542], ["Si", 0.6672, 0.6681, 0.5539], ["Si", 0.8321, 0.9984, 0.5554], ["Si", 0.6673, 0.1666, 0.5553], ["Si", 0.8331, 0.499, 0.5546], ["Si", 0.0, 0.833, 0.5545], ["Si", 0.0002, 0.3322, 0.5553], ["C", 0.1667, 0.5, 0.5406], ["C", 0.3333, 0.8333, 0.5406], ["C", 0.1667, 1.0, 0.5406], ["C", 0.3333, 0.3333, 0.5406], ["C", 0.5, 0.6667, 0.5406], ["C", 0.5, 0.1667, 0.5406], ["C", 0.6667, 0.5, 0.5406], ["C", 0.8333, 0.8333, 0.5406], ["C", 0.6667, 1.0, 0.5406], ["C", 0.8333, 0.3333, 0.5406], ["C", 0.0, 0.6667, 0.5406], ["C", 0.0, 0.1667, 0.5406], ["Si", 0.1667, 0.5, 0.4984], ["Si", 0.3333, 0.8333, 0.4984], ["Si", 0.1667, 1.0, 0.4984], ["Si", 0.3333, 0.3333, 0.4984], ["Si", 0.5, 0.6667, 0.4984], ["Si", 0.5, 0.1667, 0.4984], ["Si", 0.6667, 0.5, 0.4984], ["Si", 0.8333, 0.8333, 0.4984], ["Si", 0.6667, 1.0, 0.4984], ["Si", 0.8333, 0.3333, 0.4984], ["Si", 0.0, 0.6667, 0.4984], ["Si", 0.0, 0.1667, 0.4984], ["C", 0.1667, 0.6667, 0.4843], ["C", 0.3333, 0.0, 0.4843], ["C", 0.1667, 0.1667, 0.4843], ["C", 0.3333, 0.5, 0.4843], ["C", 0.5, 0.8333, 0.4843], ["C", 0.5, 0.3333, 0.4843], ["C", 0.6667, 0.6667, 0.4843], ["C", 0.8333, 0.0, 0.4843], ["C", 0.6667, 0.1667, 0.4843], ["C", 0.8333, 0.5, 0.4843], ["C", 0.0, 0.8333, 0.4843], ["C", 0.0, 0.3333, 0.4843], ["Si", 0.1667, 0.6667, 0.4423], ["Si", 0.3333, 0.0, 0.4423], ["Si", 0.1667, 0.1667, 0.4423], ["Si", 0.3333, 0.5, 0.4423], ["Si", 0.5, 0.8333, 0.4423], ["Si", 0.5, 0.3333, 0.4423], ["Si", 0.6667, 0.6667, 0.4423], ["Si", 0.8333, 0.0, 0.4423], ["Si", 0.6667, 0.1667, 0.4423], ["Si", 0.8333, 0.5, 0.4423], ["Si", 0.0, 0.8333, 0.4423], ["Si", 0.0, 0.3333, 0.4423], ["C", 1.0, 0.5, 0.4284], ["C", 0.1667, 0.8333, 0.4284], ["C", 0.0, 0.0, 0.4284], ["C", 0.1667, 0.3333, 0.4284], ["C", 0.3333, 0.6667, 0.4284], ["C", 0.3333, 0.1667, 0.4284], ["C", 0.5, 0.5, 0.4284], ["C", 0.6667, 0.8333, 0.4284], ["C", 0.5, 1.0, 0.4284], ["C", 0.6667, 0.3333, 0.4284], ["C", 0.8333, 0.6667, 0.4284], ["C", 0.8333, 0.1667, 0.4284], ["Si", 1.0, 0.5, 0.3862], ["Si", 0.1667, 0.8333, 0.3862], ["Si", 0.0, 0.0, 0.3862], ["Si", 0.1667, 0.3333, 0.3862], ["Si", 0.3333, 0.6667, 0.3862], ["Si", 0.3333, 0.1667, 0.3862], ["Si", 0.5, 0.5, 0.3862], ["Si", 0.6667, 0.8333, 0.3862], ["Si", 0.5, 1.0, 0.3862], ["Si", 0.6667, 0.3333, 0.3862], ["Si", 0.8333, 0.6667, 0.3862], ["Si", 0.8333, 0.1667, 0.3862], ["C", 0.1667, 0.6667, 0.3721], ["C", 0.3333, 0.0, 0.3721], ["C", 0.1667, 0.1667, 0.3721], ["C", 0.3333, 0.5, 0.3721], ["C", 0.5, 0.8333, 0.3721], ["C", 0.5, 0.3333, 0.3721], ["C", 0.6667, 0.6667, 0.3721], ["C", 0.8333, 0.0, 0.3721], ["C", 0.6667, 0.1667, 0.3721], ["C", 0.8333, 0.5, 0.3721], ["C", 0.0, 0.8333, 0.3721], ["C", 0.0, 0.3333, 0.3721], ["H", 0.1667, 0.6667, 0.3483], ["H", 0.3333, 0.0, 0.3483], ["H", 0.1667, 0.1667, 0.3483], ["H", 0.3333, 0.5, 0.3483], ["H", 0.5, 0.8333, 0.3483], ["H", 0.5, 0.3333, 0.3483], ["H", 0.6667, 0.6667, 0.3483], ["H", 0.8333, 0.0, 0.3483], ["H", 0.6667, 0.1667, 0.3483], ["H", 0.8333, 0.5, 0.3483], ["H", 0.0, 0.8333, 0.3483], ["H", 0.0, 0.3333, 0.3483], ["Si", 0.0021, 0.5035, 0.9989], ["Si", 0.1712, 0.8335, 0.0013], ["Si", 0.9986, 0.0052, 0.0002], ["Si", 0.1693, 0.3349, 0.9996], ["Si", 0.3368, 0.6669, 0.9987], ["Si", 0.3353, 0.1683, 0.0006], ["Si", 0.5017, 0.5017, 0.9994], ["Si", 0.67, 0.8383, 0.9995], ["Si", 0.5006, 0.0016, 0.0011], ["Si", 0.6706, 0.3399, 0.9987], ["Si", 0.8355, 0.6745, 0.0002], ["Si", 0.8294, 0.1687, 0.9994], ["C", 0.1688, 0.6662, 0.0139], ["C", 0.3347, 0.0024, 0.0146], ["C", 0.1685, 0.1694, 0.0138], ["C", 0.3351, 0.5005, 0.0135], ["C", 0.5013, 0.8349, 0.0137], ["C", 0.5025, 0.3359, 0.0133], ["C", 0.6663, 0.6687, 0.0138], ["C", 0.8337, 0.0043, 0.0142], ["C", 0.666, 0.171, 0.0138], ["C", 0.8366, 0.5049, 0.0131], ["C", 0.0044, 0.8391, 0.0137], ["C", 0.0012, 0.3353, 0.0125], ["Si", 0.1669, 0.666, 0.0559], ["Si", 0.3335, 0.0005, 0.0564], ["Si", 0.1669, 0.1672, 0.056], ["Si", 0.3337, 0.5001, 0.0558], ["Si", 0.5001, 0.8331, 0.0558], ["Si", 0.5007, 0.3338, 0.0558], ["Si", 0.666, 0.6667, 0.0558], ["Si", 0.8331, 0.0007, 0.056], ["Si", 0.6664, 0.1675, 0.0559], ["Si", 0.8339, 0.5006, 0.0556], ["Si", 0.0008, 0.8345, 0.056], ["Si", 0.0003, 0.3337, 0.0554], ["C", 0.1667, 0.5, 0.07], ["C", 0.3333, 0.8333, 0.07], ["C", 0.1667, 1.0, 0.07], ["C", 0.3333, 0.3333, 0.07], ["C", 0.5, 0.6667, 0.07], ["C", 0.5, 0.1667, 0.07], ["C", 0.6667, 0.5, 0.07], ["C", 0.8333, 0.8333, 0.07], ["C", 0.6667, 1.0, 0.07], ["C", 0.8333, 0.3333, 0.07], ["C", 0.0, 0.6667, 0.07], ["C", 0.0, 0.1667, 0.07], ["Si", 0.1667, 0.5, 0.1122], ["Si", 0.3333, 0.8333, 0.1122], ["Si", 0.1667, 1.0, 0.1122], ["Si", 0.3333, 0.3333, 0.1122], ["Si", 0.5, 0.6667, 0.1122], ["Si", 0.5, 0.1667, 0.1122], ["Si", 0.6667, 0.5, 0.1122], ["Si", 0.8333, 0.8333, 0.1122], ["Si", 0.6667, 1.0, 0.1122], ["Si", 0.8333, 0.3333, 0.1122], ["Si", 0.0, 0.6667, 0.1122], ["Si", 0.0, 0.1667, 0.1122], ["C", 0.1667, 0.6667, 0.1263], ["C", 0.3333, 0.0, 0.1263], ["C", 0.1667, 0.1667, 0.1263], ["C", 0.3333, 0.5, 0.1263], ["C", 0.5, 0.8333, 0.1263], ["C", 0.5, 0.3333, 0.1263], ["C", 0.6667, 0.6667, 0.1263], ["C", 0.8333, 0.0, 0.1263], ["C", 0.6667, 0.1667, 0.1263], ["C", 0.8333, 0.5, 0.1263], ["C", 0.0, 0.8333, 0.1263], ["C", 0.0, 0.3333, 0.1263], ["Si", 0.1667, 0.6667, 0.1683], ["Si", 0.3333, 0.0, 0.1683], ["Si", 0.1667, 0.1667, 0.1683], ["Si", 0.3333, 0.5, 0.1683], ["Si", 0.5, 0.8333, 0.1683], ["Si", 0.5, 0.3333, 0.1683], ["Si", 0.6667, 0.6667, 0.1683], ["Si", 0.8333, 0.0, 0.1683], ["Si", 0.6667, 0.1667, 0.1683], ["Si", 0.8333, 0.5, 0.1683], ["Si", 0.0, 0.8333, 0.1683], ["Si", 0.0, 0.3333, 0.1683], ["C", 1.0, 0.5, 0.1822], ["C", 0.1667, 0.8333, 0.1822], ["C", 0.0, 0.0, 0.1822], ["C", 0.1667, 0.3333, 0.1822], ["C", 0.3333, 0.6667, 0.1822], ["C", 0.3333, 0.1667, 0.1822], ["C", 0.5, 0.5, 0.1822], ["C", 0.6667, 0.8333, 0.1822], ["C", 0.5, 1.0, 0.1822], ["C", 0.6667, 0.3333, 0.1822], ["C", 0.8333, 0.6667, 0.1822], ["C", 0.8333, 0.1667, 0.1822], ["Si", 1.0, 0.5, 0.2244], ["Si", 0.1667, 0.8333, 0.2244], ["Si", 0.0, 0.0, 0.2244], ["Si", 0.1667, 0.3333, 0.2244], ["Si", 0.3333, 0.6667, 0.2244], ["Si", 0.3333, 0.1667, 0.2244], ["Si", 0.5, 0.5, 0.2244], ["Si", 0.6667, 0.8333, 0.2244], ["Si", 0.5, 1.0, 0.2244], ["Si", 0.6667, 0.3333, 0.2244], ["Si", 0.8333, 0.6667, 0.2244], ["Si", 0.8333, 0.1667, 0.2244], ["C", 0.1667, 0.6667, 0.2384], ["C", 0.3333, 0.0, 0.2384], ["C", 0.1667, 0.1667, 0.2384], ["C", 0.3333, 0.5, 0.2384], ["C", 0.5, 0.8333, 0.2384], ["C", 0.5, 0.3333, 0.2384], ["C", 0.6667, 0.6667, 0.2384], ["C", 0.8333, 0.0, 0.2384], ["C", 0.6667, 0.1667, 0.2384], ["C", 0.8333, 0.5, 0.2384], ["C", 0.0, 0.8333, 0.2384], ["C", 0.0, 0.3333, 0.2384], ["H", 0.1667, 0.6667, 0.2623], ["H", 0.3333, 0.0, 0.2623], ["H", 0.1667, 0.1667, 0.2623], ["H", 0.3333, 0.5, 0.2623], ["H", 0.5, 0.8333, 0.2623], ["H", 0.5, 0.3333, 0.2623], ["H", 0.6667, 0.6667, 0.2623], ["H", 0.8333, 0.0, 0.2623], ["H", 0.6667, 0.1667, 0.2623], ["H", 0.8333, 0.5, 0.2623], ["H", 0.0, 0.8333, 0.2623], ["H", 0.0, 0.3333, 0.2623], ["Y", 0.452, 0.8172, 0.678], ["O", 0.5073, 0.0078, 0.6489], ["Y", 0.6149, 0.4179, 0.7392], ["O", 0.7031, 0.6291, 0.8997], ["O", 0.8133, 0.6875, 0.8412], ["Hf", 0.1289, 0.5343, 0.8068], ["Hf", 0.3749, 0.3537, 0.8036], ["N", 0.3357, 0.66, 0.9603], ["O", 0.1916, 0.9544, 0.7604], ["O", 0.9717, 0.7706, 0.6996], ["Y", 0.3886, 0.3287, 0.6797], ["Y", 0.1885, 0.95, 0.811], ["O", 0.879, 0.4935, 0.8857], ["O", 0.813, 0.17, 0.9634], ["Hf", 0.159, 0.4919, 0.935], ["Hf", 0.9971, 0.1428, 0.6769], ["O", 0.8526, 0.9741, 0.7049], ["O", 0.4934, 0.3035, 0.9057], ["N", 0.6794, 0.0851, 0.7794], ["O", 0.6224, 0.5236, 0.6967], ["N", 0.1819, 0.5853, 0.7617], ["Y", 0.6504, 0.4725, 0.8617], ["Hf", 0.3521, 0.3232, 0.9333], ["Y", 0.1482, 0.4952, 0.6773], ["O", 0.3444, 0.3862, 0.7565], ["O", 0.7451, 0.3395, 0.7178], ["Hf", 0.8659, 0.1302, 0.799], ["O", 0.0117, 0.3269, 0.9084], ["O", 0.4767, 0.2309, 0.7724], ["O", 0.0078, 0.507, 0.9613], ["Y", 0.604, 0.2106, 0.8081], ["O", 0.4464, 0.2066, 0.7099], ["Y", 0.3101, 0.127, 0.8742], ["Hf", 0.8891, 0.8177, 0.8773], ["O", 0.3811, 0.3591, 0.8516], ["O", 0.5926, 0.4605, 0.809], ["O", 0.678, 0.3515, 0.9617], ["O", 0.2829, 0.8686, 0.7094], ["N", 0.6296, 0.8073, 0.6513], ["Y", 0.1776, 0.9539, 0.6794], ["O", 0.9729, 0.1789, 0.7572], ["O", 0.1819, 0.1593, 0.9109], ["O", 0.9405, 0.3596, 0.7959], ["Y", 0.0767, 0.7304, 0.7384], ["O", 0.3305, 0.1558, 0.6479], ["O", 0.6787, 0.8446, 0.9636], ["O", 0.1693, 0.821, 0.6453], ["Y", 0.5831, 0.1696, 0.9309], ["O", 0.9581, 0.2815, 0.6988], ["Y", 0.4345, 0.0451, 0.7395], ["O", 0.3563, 0.594, 0.7061], ["O", 0.8223, 0.6598, 0.6454], ["N", 0.11, 0.4779, 0.8537], ["Y", 0.0899, 0.6825, 0.8702], ["Y", 0.6359, 0.948, 0.8718], ["O", 0.8238, 0.1294, 0.8432], ["Hf", 0.8883, 0.3184, 0.8704], ["O", 0.8385, 0.1534, 0.6478], ["Y", 0.725, 0.9488, 0.7454], ["O", 0.3366, 0.4833, 0.9086], ["O", 0.0264, 0.5492, 0.7094], ["O", 0.3974, 0.0767, 0.8325], ["O", 0.3432, 0.9973, 0.9102], ["O", 0.7095, 0.3135, 0.8486], ["O", 0.5237, 0.864, 0.9131], ["Y", 0.7673, 0.7672, 0.6807], ["Y", 0.8523, 0.531, 0.6803], ["O", 0.1946, 0.1633, 0.8008], ["O", 0.3093, 0.6533, 0.646], ["O", 0.3342, 0.1692, 0.9634], ["O", 0.4774, 0.7097, 0.8594], ["Y", 0.9093, 0.1124, 0.9296], ["N", 0.0016, 0.7755, 0.9061], ["O", 0.8105, 0.9365, 0.8944], ["O", 0.7301, 0.1567, 0.8987], ["O", 0.84, 0.6928, 0.9646], ["O", 0.9932, 0.983, 0.6484], ["O", 0.4908, 0.9986, 0.9644], ["O", 0.676, 0.3358, 0.6494], ["Y", 0.7467, 0.6912, 0.7936], ["O", 0.586, 0.9915, 0.7131], ["O", 0.5762, 0.7135, 0.7598], ["O", 0.1309, 0.7175, 0.8193], ["Hf", 0.3496, 0.83, 0.9354], ["O", 0.2073, 0.6631, 0.9081], ["Y", 0.8451, 0.565, 0.9307], ["Y", 0.1283, 0.9573, 0.9367], ["Hf", 0.3635, 0.5815, 0.7496], ["O", 0.1691, 0.1568, 0.7013], ["O", 0.3105, 0.5014, 0.8108], ["Y", 0.1554, 0.1451, 0.7512], ["O", 0.0958, 0.9404, 0.8554], ["O", 0.4949, 0.4935, 0.9619], ["O", 0.1894, 0.8335, 0.9647], ["O", 0.1772, 0.337, 0.9617], ["O", 0.8439, 0.9304, 0.789], ["O", 0.8285, 0.6048, 0.7597], ["O", 0.988, 0.4963, 0.6467], ["Hf", 0.3179, 0.5131, 0.8618], ["Y", 0.5696, 0.6925, 0.9302], ["N", 0.1735, 0.3215, 0.6521], ["Y", 0.9429, 0.3686, 0.7428], ["Y", 0.6904, 0.1752, 0.68], ["O", 0.9981, 0.0189, 0.9637]]}, "definitions": "The barrier for holes is the channel's valence edge less the insulator's, and that for electrons is the insulator's conduction edge less the channel's. By our own rule, the glass's valence edge passes over one filled level for every 20 anions, which in oxides usually puts it 0.2 to 0.7 eV under the highest, and with nitrogen can put it further. Its conduction edge passes over up to as many empty levels that are spread over fewer than ten atoms.", "run_times": ["r²SCAN and HSE06 on the channel's crystal (8 atoms): 8 s on 16 vCPUs (Intel Xeon).", "melt, quench and vibrations of the glass with PET-MAD, 6 runs (103 atoms): 1,022 to 2,383 s each on 4 vCPUs (AMD EPYC, Intel Xeon).", "r²SCAN relaxation of the glass in the DFT code, 6 runs (103 atoms): 270 to 509 s each on 16 vCPUs (AMD EPYC, Intel Xeon).", "levels of the glass in the DFT code, once with HSE06 and twice with dielectric-dependent PBE0, 6 runs (103 atoms): 287 to 366 s each on 16 vCPUs (AMD EPYC).", "melt and quench of the insulator on the channel with PET-MAD, 10 runs (272 atoms): 714 to 2,335 s each on 16 vCPUs (AMD EPYC, Intel Xeon).", "r²SCAN relaxation of the stack in the DFT code, 10 runs (368 atoms): 187 to 953 s each on 16 vCPUs (AMD EPYC, Intel Xeon)."]}